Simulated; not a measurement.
{"material": "amorphous SiO₂/largely crystalline HfO₂ with an oxide layer of 75% Rb and 25% Ta", "family": "dipole layers between amorphous silica and largely crystalline hafnia", "design": {"dopant": "Ta", "codopant": "Rb", "share": 75}, "added_cations_1e14_per_cm2": {"Rb": 5.44, "Ta": 1.81}, "method": "Learned potentials made this structure. NEP89 quenched the two films, and PET-MAD relaxed them, and then, with every mass set to 25 u, melted the middle of the stack at 5000 K, held it at 3200 K for 4.5 ps, cooled it to 1400 K in 9 ps and then to 100 K, and relaxed it. r²SCAN at 500 eV (PAW, Γ point, dipole correction) then relaxed it for up to 12 steps, towards 0.12 eV/Å. Atoms tagged 0 stayed where the potentials put them, and those tagged 2 moved as one body. The undoped stacks' and crystalline oxides' values were calculated beforehand in the DFT code, with the same PAW files. A threshold shift is the vacuum step of a blank, which is the same stack with a layer of HfO₂, less this stack's.", "check_against_measurements": "This method missed its check: for six elements, differences between mean shifts were 0.32 V off, where 0.25 was allowed and predicting no change gives 0.44. That supports a large change's direction, and not its size. The other quantities are unchecked. No measured shift was compared for Rb.", "limits": "There is no silicon channel, gate metal or fixed charge, and the layer was put at the interface by hand. The potentials have no explicit long-range electrostatics. PET-MAD's energies favour large dipoles more than r²SCAN's do, so it probably exaggerates differences between layers. The slab's free faces can set its gap. The melt's height is fixed by an assumed volume for each oxide, which the added thickness mostly repeats.", "note": "This is one small glass. Its step scatters from glass to glass by 0.6 to 1.2 V, depending on the layer, so only the mean of many is a prediction. A state's shares are as the DFT code divides it among the atoms, and another division would give other shares.", "zero_of_the_shifts": "The blank only adds HfO₂ to HfO₂, which should shift nothing, yet its vacuum step lies 0.26 ± 0.05 V from that of the stack with no layer, for an unknown cause. So the zero of these shifts is unsure by about that much, and those from the blank were mostly more negative than the measured ones.", "threshold_shift_of_all_cells_V": {"mean": -1.514, "standard_error": 0.102, "cells": 122, "mean_from_the_stack_with_no_layer": -1.242}, "r2SCAN": {"vacuum_step_hafnia_less_silica_eV": 1.046, "slab_gap_eV": 3.037, "highest_filled_state_shares": {"O": 0.95, "Si": 0.0, "Hf": 0.05, "Ta": 0.0, "Rb": 0.0}, "lowest_empty_state_shares": {"O": 0.66, "Si": 0.2, "Hf": 0.04, "Ta": 0.01, "Rb": 0.09}, "threshold_shift_V": -2.99, "largest_force_left_eV_per_angstrom": 0.729, "dopants": {"Rb": {"effective_coordination_number": 6.51, "oxygen_bond_angstrom": 2.972, "share_of_its_oxygens_on_Si": 0.66, "share_of_its_oxygens_on_Hf": 0.34}, "Ta": {"effective_coordination_number": 4.43, "oxygen_bond_angstrom": 1.901, "share_of_its_oxygens_on_Si": 0.25, "share_of_its_oxygens_on_Hf": 0.62}}, "Si_O_Si_bridges": 45, "oxygens_on_one_Si": 7, "O_O_bonds": 0}, "structure_from_the_learned_potentials": {"cell_angstrom": [10.5, 10.5, 30.0], "elements": "O O O O O Si Si O Si Si Si Si O O O O O O Si O O O Si O Si Si O Si Si O O O O O O Si O O O O Si O O O O Si Si Si O O O Si Si Si O O O O O O O Si O O O Si O O Si Si O O Hf Hf O Hf Hf O Hf O O O O O Hf O O O O Hf O O Hf Hf Hf Hf Hf O Hf O O Hf Hf O O O O O O O O Hf O O Hf O Hf O O O O O Hf O O Hf O O O O O Hf O O O O Hf O Hf O O O Hf O Ta O Rb O O Rb O Rb O O Ta Rb O O Rb Rb", "tags": "1110001010101101001111000100110001011100111010110101001111011100011100002121211222111211111221211111222121112222222222212111111221222111211212221111111111111111", "positions_angstrom": [[7.569, 0.858, 10.122], [1.107, 7.932, 9.836], [7.75, 8.11, 12.293], [3.056, 2.138, 5.59], [9.836, 2.84, 7.883], [6.588, 8.017, 8.84], [9.198, 8.181, 11.542], [6.633, 6.939, 7.636], [2.654, 8.23, 9.56], [5.746, 5.693, 7.148], [6.305, 5.743, 14.361], [9.728, 3.36, 6.328], [9.288, 9.6, 10.762], [5.081, 7.893, 12.759], [7.892, 8.933, 8.685], [0.931, 2.488, 12.76], [4.562, 0.267, 6.757], [6.863, 2.815, 7.823], [6.385, 7.277, 11.977], [1.17, 10.414, 12.045], [5.68, 1.601, 12.242], [6.328, 7.331, 10.323], [1.737, 2.535, 6.424], [1.404, 1.349, 7.5], [3.181, 6.99, 7.003], [0.479, 6.455, 10.237], [0.522, 5.616, 8.832], [4.098, 9.515, 7.624], [0.904, 9.297, 13.259], [2.34, 8.385, 13.387], [2.936, 9.624, 8.776], [5.341, 8.984, 8.513], [10.031, 4.957, 6.454], [2.938, 1.76, 11.374], [1.696, 6.51, 6.602], [1.327, 1.441, 11.548], [1.048, 5.588, 11.394], [4.729, 5.43, 14.832], [3.284, 7.019, 8.638], [5.412, 4.876, 8.509], [4.237, 0.882, 11.77], [0.54, 1.7, 10.085], [6.408, 5.776, 12.636], [1.871, 3.975, 7.192], [7.242, 4.447, 14.77], [6.883, 3.196, 6.228], [3.382, 4.739, 15.576], [1.764, 2.745, 14.203], [3.531, 8.483, 6.501], [2.455, 4.248, 14.239], [0.426, 2.668, 5.468], [3.662, 8.627, 12.486], [5.512, 3.273, 8.623], [0.095, 1.511, 8.455], [9.383, 6.896, 10.554], [10.366, 8.17, 12.633], [2.581, 5.698, 16.603], [3.751, 3.381, 16.334], [6.562, 4.777, 6.099], [4.923, 0.442, 10.319], [3.425, 8.222, 10.957], [8.535, 10.18, 9.479], [9.449, 0.382, 8.358], [4.343, 6.039, 6.423], [8.344, 2.953, 5.62], [6.179, 1.414, 10.675], [5.856, 2.924, 10.143], [3.977, 10.182, 12.759], [0.892, 5.282, 7.294], [4.426, 1.811, 6.381], [4.299, 2.592, 7.804], [5.72, 2.302, 5.533], [7.413, 1.741, 24.102], [0.293, 2.812, 20.413], [2.16, 0.597, 24.521], [0.483, 8.101, 20.352], [3.912, 1.748, 24.102], [5.691, 6.819, 20.684], [5.807, 10.472, 18.866], [2.157, 5.851, 24.529], [0.41, 3.001, 22.523], [9.16, 8.291, 24.471], [9.407, 4.302, 20.646], [0.477, 9.627, 18.974], [3.751, 2.897, 20.445], [5.665, 0.597, 24.525], [0.32, 9.803, 14.605], [4.085, 6.542, 18.8], [4.337, 1.228, 19.515], [9.014, 0.243, 19.383], [9.439, 1.471, 20.808], [0.408, 5.526, 22.715], [3.908, 7.001, 24.099], [2.39, 0.129, 19.158], [9.161, 9.659, 22.993], [5.598, 5.235, 19.272], [7.434, 7.889, 20.405], [6.314, 4.06, 17.7], [9.339, 5.503, 19.084], [9.278, 6.945, 20.532], [9.158, 5.849, 24.532], [0.409, 1.744, 24.102], [5.661, 9.662, 22.996], [5.692, 9.394, 20.774], [5.66, 5.853, 24.529], [2.223, 9.38, 20.894], [7.48, 9.116, 18.805], [2.082, 4.22, 20.796], [7.412, 0.276, 22.704], [5.659, 3.039, 24.476], [9.161, 3.036, 24.485], [2.159, 9.665, 22.993], [2.157, 8.292, 24.465], [0.409, 8.252, 22.512], [7.411, 6.998, 24.101], [0.409, 0.279, 22.707], [9.16, 4.408, 23.01], [7.419, 2.999, 22.523], [5.656, 8.293, 24.471], [3.831, 9.207, 18.83], [3.911, 8.253, 22.513], [2.869, 1.594, 14.418], [2.285, 5.486, 18.891], [3.794, 4.082, 18.865], [0.658, 4.011, 18.516], [3.985, 1.446, 16.143], [2.189, 6.89, 20.416], [7.415, 8.248, 22.515], [3.909, 5.525, 22.716], [5.476, 4.052, 20.841], [3.913, 0.279, 22.709], [5.66, 4.413, 23.007], [2.162, 3.038, 24.477], [7.335, 1.203, 18.864], [0.458, 6.666, 18.626], [2.498, 0.792, 17.279], [0.408, 7.0, 24.099], [7.442, 6.186, 18.956], [3.978, 7.972, 20.411], [9.159, 0.592, 24.523], [9.114, 9.357, 20.876], [7.412, 5.525, 22.715], [2.157, 4.412, 23.006], [3.912, 3.001, 22.52], [10.243, 2.942, 17.073], [9.034, 4.427, 17.157], [1.511, 8.496, 16.585], [6.939, 7.056, 14.929], [5.962, 2.102, 15.568], [3.597, 4.822, 11.695], [5.247, 0.042, 16.944], [4.969, 7.83, 16.569], [1.996, 1.685, 20.358], [0.678, 2.876, 15.431], [7.151, 3.27, 16.277], [7.802, 10.039, 15.125], [10.315, 1.643, 18.417], [8.676, 2.07, 16.336], [9.843, 5.991, 14.61], [8.988, 3.973, 10.703]]}, "structure_after_r2SCAN": {"cell_angstrom": [10.5, 10.5, 30.0], "elements": "O O O O O Si Si O Si Si Si Si O O O O O O Si O O O Si O Si Si O Si Si O O O O O O Si O O O O Si O O O O Si Si Si O O O Si Si Si O O O O O O O Si O O O Si O O Si Si O O Hf Hf O Hf Hf O Hf O O O O O Hf O O O O Hf O O Hf Hf Hf Hf Hf O Hf O O Hf Hf O O O O O O O O Hf O O Hf O Hf O O O O O Hf O O Hf O O O O O Hf O O O O Hf O Hf O O O Hf O Ta O Rb O O Rb O Rb O O Ta Rb O O Rb Rb", "tags": "1110001010101101001111000100110001011100111010110101001111011100011100002121211222111211111221211111222121112222222222212111111221222111211212221111111111111111", "positions_angstrom": [[7.6, 0.887, 10.138], [1.179, 7.895, 9.925], [7.746, 8.21, 12.182], [3.056, 2.138, 5.59], [9.836, 2.84, 7.883], [6.588, 8.017, 8.84], [9.235, 8.223, 11.516], [6.633, 6.939, 7.636], [2.7, 8.24, 9.584], [5.746, 5.693, 7.148], [6.951, 5.489, 14.147], [9.728, 3.36, 6.328], [9.37, 9.621, 10.714], [5.146, 7.541, 12.711], [7.892, 8.933, 8.685], [1.297, 2.55, 12.491], [4.562, 0.267, 6.757], [6.863, 2.815, 7.823], [6.53, 7.173, 11.903], [1.26, 10.377, 12.014], [5.813, 1.696, 12.346], [6.35, 7.259, 10.272], [1.737, 2.535, 6.424], [1.404, 1.349, 7.5], [3.181, 6.99, 7.003], [0.483, 6.42, 10.257], [0.522, 5.616, 8.832], [4.098, 9.515, 7.624], [1.052, 9.233, 13.191], [2.433, 8.248, 13.224], [2.936, 9.624, 8.776], [5.341, 8.984, 8.513], [10.031, 4.957, 6.454], [3.11, 1.482, 11.116], [1.696, 6.51, 6.602], [1.519, 1.344, 11.37], [1.031, 5.518, 11.403], [5.402, 5.266, 14.655], [3.284, 7.019, 8.638], [5.412, 4.876, 8.509], [4.33, 0.879, 12.149], [0.606, 1.641, 10.031], [6.851, 5.669, 12.438], [1.871, 3.975, 7.192], [7.854, 4.152, 14.434], [6.883, 3.196, 6.228], [4.01, 4.571, 15.176], [2.4, 2.822, 13.69], [3.531, 8.483, 6.501], [3.181, 4.254, 13.707], [0.426, 2.668, 5.468], [3.847, 8.488, 12.456], [5.512, 3.273, 8.623], [0.095, 1.511, 8.455], [9.414, 6.91, 10.57], [10.37, 8.218, 12.645], [3.136, 5.494, 16.161], [4.27, 3.108, 15.773], [6.562, 4.777, 6.099], [5.084, 0.173, 10.691], [3.59, 8.254, 10.901], [8.525, 10.199, 9.48], [9.449, 0.382, 8.358], [4.343, 6.039, 6.423], [8.344, 2.953, 5.62], [6.18, 1.342, 10.765], [5.73, 2.794, 10.118], [4.311, 9.951, 12.956], [0.892, 5.282, 7.294], [4.426, 1.811, 6.381], [4.299, 2.592, 7.804], [5.72, 2.302, 5.533], [8.066, 1.684, 23.505], [0.934, 2.73, 19.864], [2.813, 0.54, 23.925], [1.09, 8.028, 19.786], [4.565, 1.69, 23.505], [6.326, 6.8, 20.111], [6.45, 10.428, 18.221], [2.81, 5.794, 23.933], [1.062, 2.943, 21.926], [9.813, 8.233, 23.874], [10.047, 4.213, 20.124], [1.105, 9.541, 18.378], [4.42, 2.846, 19.849], [6.317, 0.54, 23.928], [0.65, 9.69, 14.612], [4.68, 6.508, 18.243], [5.022, 1.228, 18.811], [9.685, 0.15, 18.702], [10.011, 1.414, 20.107], [1.06, 5.469, 22.118], [4.56, 6.944, 23.503], [3.016, 0.066, 18.56], [9.813, 9.601, 22.396], [6.22, 5.22, 18.715], [8.074, 7.847, 19.828], [6.91, 3.971, 17.224], [9.946, 5.412, 18.58], [9.902, 6.872, 20.003], [9.81, 5.792, 23.936], [1.062, 1.686, 23.506], [6.314, 9.605, 22.4], [6.357, 9.379, 20.139], [6.312, 5.796, 23.932], [2.865, 9.343, 20.276], [8.152, 9.122, 18.213], [2.748, 4.161, 20.218], [8.065, 0.218, 22.108], [6.312, 2.982, 23.88], [9.814, 2.978, 23.888], [2.812, 9.607, 22.396], [2.809, 8.235, 23.868], [1.062, 8.195, 21.916], [8.063, 6.941, 23.505], [1.062, 0.222, 22.11], [9.812, 4.351, 22.413], [8.072, 2.941, 21.927], [6.309, 8.236, 23.874], [4.494, 9.187, 18.251], [4.563, 8.196, 21.916], [3.525, 1.609, 13.62], [2.894, 5.396, 18.4], [4.426, 4.043, 18.288], [1.27, 3.931, 18.026], [4.638, 1.207, 15.513], [2.801, 6.851, 19.855], [8.067, 8.19, 21.918], [4.562, 5.468, 22.12], [6.13, 4.001, 20.244], [4.566, 0.222, 22.112], [6.313, 4.356, 22.41], [2.814, 2.981, 23.88], [8.031, 1.189, 17.825], [1.041, 6.579, 18.051], [3.154, 0.571, 16.605], [1.061, 6.943, 23.502], [8.082, 6.159, 18.393], [4.61, 7.932, 19.828], [9.811, 0.535, 23.926], [9.766, 9.309, 20.25], [8.065, 5.468, 22.119], [2.81, 4.354, 22.409], [4.564, 2.944, 21.923], [10.918, 2.792, 16.543], [9.58, 4.179, 16.779], [2.301, 8.329, 16.174], [7.65, 6.779, 14.706], [6.609, 1.894, 15.177], [3.72, 5.048, 11.099], [5.849, -0.185, 16.317], [5.527, 7.712, 15.99], [2.668, 1.634, 19.737], [1.561, 2.859, 15.06], [7.825, 2.954, 16.009], [8.406, 9.816, 14.957], [11.094, 1.471, 17.811], [9.5, 1.951, 15.605], [10.356, 6.223, 14.742], [9.242, 3.887, 11.679]]}, "run_times": ["melt and quench of 2 cells with the learned potential PET-MAD, 64 runs (160 atoms): 2,483 to 6,581 s each on 4 vCPUs (AMD EPYC, Intel Xeon).", "r²SCAN relaxation, 122 runs (160 atoms): 119 to 1,539 s each on 16 vCPUs (AMD EPYC, Intel Xeon).", "HSE06 single point, 3 runs (160 atoms): 380 to 467 s each on 16 vCPUs (AMD EPYC)."]}